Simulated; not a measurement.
{"formula": "CeAgSb2", "space_group": "P4/nmm", "property": "a calculation that gave no result", "of": {"calculation": "small strains"}, "method": {"name": "small strains, for the crystal as relaxed in r²SCAN+rVV10", "program": "The DFT code for the ground state"}, "notes": ["The remaining notes are on the crystal's structure and ground state.", "r²SCAN leaves the 4f electron of trivalent Ce at the Fermi level, which can make an insulator a metal. A partly filled 4f shell has several states in r²SCAN, and a calculation can end in one that is up to 0.1 eV per atom above the lowest.", "r²SCAN+rVV10 can give a metal moments that are too large, or that the real one lacks, and can choose the wrong order."], "caution": "The crystal's structure or ground state is in some doubt; see the notes after the results.", "structure": {"origin_choice": 2, "cell": {"a": 4.359, "c": 10.762}, "sites": [["Ce", "2c", 0.25, 0.25, 0.2634], ["Ag", "2a", 0.75, 0.25, 0], ["Sb", "2b", 0.75, 0.25, 0.5], ["Sb", "2c", 0.25, 0.25, 0.8263]], "relaxed_in": "r²SCAN+rVV10", "starting_structure": "a measured one from the Crystallography Open Database"}, "ground_state": {"method": "r²SCAN+rVV10", "program": "dft", "energy_above_hull_meV_per_atom": 0, "magnetic_order": "antiferromagnetic", "kind_of_order_is_decided_in_this_method": false}, "notes_on_the_results": {"notes": ["A strained cell's electrons did not reach self-consistency.", "The remaining notes are on the crystal's structure and ground state.", "The magnetic order is undecided, since the states that were compared may fill their orbitals differently."]}, "run_times": {"this_calculation": ["r²SCAN+rVV10 relaxation in a fixed cell for the elastic constants, with its SCF unconverged, 11 runs (16 atoms, 600 k-points, spin-polarised): 18 to 46 min each on 16 vCPUs (AMD EPYC), summing to 5.2 h.", "r²SCAN+rVV10 relaxation in a fixed cell for the elastic constants (16 atoms, 600 k-points, spin-polarised, 4 steps): 49 min on 16 vCPUs (AMD EPYC).", "Together these used 96 vCPU-hours."]}}